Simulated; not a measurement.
{"formula": "Cs2KBi2Cl9", "space_group": "P321", "property": "electric field gradients and quadrupole couplings", "method": {"name": "r²SCAN+rVV10", "program": "dft", "known_error": "In our tests on 74 crystals, 83 quadrupole couplings of various elements lay typically 10% from the measured ones, and within 25% four times in five, though small ones can be far off."}, "notes": ["The gradients are for atoms at rest. Vzz is the tensor's principal value of largest size. A coupling is the size of eQVzz/h, for the isotope's tabulated quadrupole moment Q (Stone, IAEA, INDC(NDS)-0833, 2021, and for Bi arXiv:2503.19488). A site's number counts its element's sites in the structure's order. The gradients are calculated with harder PAW data than usual, which can change the gradients at elements other than Bi by about a tenth.", "Spin–orbit coupling is left out, which can move the gradients at and beside Bi. In our tests it moved some heavy elements' by next to nothing, and Bi's in Bi₂Se₃ by over half.", "The remaining notes are on the crystal's structure and ground state.", "Without spin–orbit coupling, the gap in r²SCAN+rVV10 of a compound of Pb, Bi or Po can be far wider than the real one, as it is in PbTe and Bi₂Te₃.", "With spin–orbit coupling a gap in r²SCAN+rVV10 is usually too narrow, so it needn't be nearer the real one than the gap without."], "structure": {"cell": {"a": 7.504, "c": 9.363}, "sites": [["Cs", "2d", "1/3", "2/3", 0.3421], ["K", "1a", 0, 0, 0], ["Bi", "2d", "1/3", "2/3", 0.8132], ["Cl", "3e", 0.423, 0, 0], ["Cl", "6g", 0.1456, 0.8123, 0.6642]], "relaxed_in": "r²SCAN+rVV10", "starting_structure": "a calculated one, made by putting other elements into a structure from the Materials Project or the Crystallography Open Database and relaxing it with the learned potential PET-OMat"}, "values": {"sites": {"Cs": {"Vzz_1e21_V_per_m2": 2.33, "asymmetry": 0.0, "isotope": "133Cs", "quadrupole_coupling_size_MHz": 0.193, "highest_NQR_line_MHz": 0.041}, "K": {"Vzz_1e21_V_per_m2": 0.86, "asymmetry": 0.0, "isotope": "39K", "quadrupole_coupling_size_MHz": 1.25, "highest_NQR_line_MHz": 0.626}, "Bi": {"Vzz_1e21_V_per_m2": -5.96, "asymmetry": 0.0, "Vzz_axis": "along c", "isotope": "209Bi", "quadrupole_coupling_size_MHz": 60.8, "highest_NQR_line_MHz": 10.1}, "Cl1": {"Vzz_1e21_V_per_m2": 8.45, "asymmetry": 0.18, "isotope": "35Cl", "quadrupole_coupling_size_MHz": 16.7, "highest_NQR_line_MHz": 8.39}, "Cl2": {"Vzz_1e21_V_per_m2": 11.5, "asymmetry": 0.11, "isotope": "35Cl", "quadrupole_coupling_size_MHz": 22.7, "highest_NQR_line_MHz": 11.4}}}, "ground_state": {"method": "r²SCAN+rVV10", "program": "dft", "energy_above_hull_meV_per_atom": 28, "magnetic_order": "none"}, "notes_on_the_results": {"notes": ["By Löwdin's projections, Bi's p orbital along the axis of Vzz holds 0.64 electrons, and the two across it 0.62 each on average. These counts move charge from anions to cations, so they compare only between sites with like neighbours, and to about 0.03 electron. In our tests an imbalance of under 0.2 electron followed the gradient poorly."]}, "run_times": {"this_property": ["r²SCAN+rVV10 single point with electric field gradients (14 atoms, 100 k-points, 800 eV cutoff): 1.9 min on 4 vCPUs (Intel Xeon).", "r²SCAN+rVV10 single point (14 atoms, 100 k-points): 36 s on 4 vCPUs (Intel Xeon).", "Together these used 10 vCPU-minutes."]}}